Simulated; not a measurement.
{"material": "amorphous SiO₂/largely crystalline HfO₂ with an oxide layer of 75% B and 25% Ti", "family": "dipole layers between amorphous silica and largely crystalline hafnia", "design": {"dopant": "B", "codopant": "Ti", "share": 25}, "added_cations_1e14_per_cm2": {"B": 5.44, "Ti": 1.81}, "method": "Learned potentials made this structure. NEP89 quenched the two films, and PET-MAD relaxed them, and then, with every mass set to 25 u, melted the middle of the stack at 5000 K, held it at 3200 K for 4.5 ps, cooled it to 1400 K in 9 ps and then to 100 K, and relaxed it. r²SCAN at 500 eV (PAW, Γ point, dipole correction) then relaxed it for up to 12 steps, towards 0.12 eV/Å. Atoms tagged 0 stayed where the potentials put them, and those tagged 2 moved as one body. The undoped stacks' and crystalline oxides' values were calculated beforehand in the DFT code, with the same PAW files. A threshold shift is the vacuum step of a blank, which is the same stack with a layer of HfO₂, less this stack's.", "check_against_measurements": "This method missed its check: for six elements, differences between mean shifts were 0.32 V off, where 0.25 was allowed and predicting no change gives 0.44. That supports a large change's direction, and not its size. The other quantities are unchecked. No measured shift was compared for B. Measured with Ti alone, in other stacks: about +0.25 V for 1 nm of its oxide (Maeng et al., Applied Physics Letters 96, 082905, 2010).", "limits": "There is no silicon channel, gate metal or fixed charge, and the layer was put at the interface by hand. The potentials have no explicit long-range electrostatics. PET-MAD's energies favour large dipoles more than r²SCAN's do, so it probably exaggerates differences between layers. The slab's free faces can set its gap. The melt's height is fixed by an assumed volume for each oxide, which the added thickness mostly repeats.", "note": "This is one small glass. Its step scatters from glass to glass by 0.6 to 1.2 V, depending on the layer, so only the mean of many is a prediction. A state's shares are as the DFT code divides it among the atoms, and another division would give other shares.", "zero_of_the_shifts": "The blank only adds HfO₂ to HfO₂, which should shift nothing, yet its vacuum step lies 0.26 ± 0.05 V from that of the stack with no layer, for an unknown cause. So the zero of these shifts is unsure by about that much, and those from the blank were mostly more negative than the measured ones. This layer's mean shift is negative from the blank and positive from the stack with no layer, so the calculation doesn't show which way it moves a threshold.", "threshold_shift_of_all_cells_V": {"mean": -0.088, "standard_error": 0.072, "cells": 128, "mean_from_the_stack_with_no_layer": 0.177}, "r2SCAN": {"vacuum_step_hafnia_less_silica_eV": -2.077, "slab_gap_eV": 4.075, "highest_filled_state_shares": {"O": 0.95, "Si": 0.0, "Hf": 0.05, "Ti": 0.0, "B": 0.0}, "lowest_empty_state_shares": {"O": 0.22, "Si": 0.0, "Hf": 0.03, "Ti": 0.74, "B": 0.01}, "threshold_shift_V": 1.329, "largest_force_left_eV_per_angstrom": 0.091, "dopants": {"B": {"effective_coordination_number": 2.95, "oxygen_bond_angstrom": 1.372, "share_of_its_oxygens_on_Si": 0.29, "share_of_its_oxygens_on_Hf": 0.53}, "Ti": {"effective_coordination_number": 4.44, "oxygen_bond_angstrom": 1.866, "share_of_its_oxygens_on_Si": 0.12, "share_of_its_oxygens_on_Hf": 0.5}}, "Si_O_Si_bridges": 44, "oxygens_on_one_Si": 8, "O_O_bonds": 0}, "structure_from_the_learned_potentials": {"cell_angstrom": [10.5, 10.5, 29.0], "elements": "O Si Si O Si Si O O O O O O O O Si Si O Si O O Si O Si O O O O O O O O O Si Si Si Si O Si O O O O O O O O O Si Si Si O O Si O Si Si Si O O Si O Si O O O O O O O O Si O O O O Hf O Hf Hf O O Hf O O Hf O O O O O O O O O Hf O O O O Hf Hf O Hf Hf Hf O O Hf O Hf O O Hf Hf Hf O Hf O Hf Hf O Hf O O O O O O O O O O O O Hf O O Hf O O Hf Hf O O O O Ti B O O O B O O B O O O B Ti O O O B B", "tags": "001111010100100111101010100001111000001110011111100001000101111000001001212112212111211222221112121212211222212222211212111111122121111222211212111111111111111111111", "positions_angstrom": [[3.792, 8.636, 7.822], [7.759, 6.128, 6.089], [9.835, 1.056, 9.553], [5.175, 9.804, 12.293], [0.05, 8.673, 9.116], [1.456, 8.499, 11.988], [2.529, 9.743, 5.893], [4.049, 5.143, 9.996], [0.84, 8.974, 7.696], [9.647, 7.343, 9.106], [9.82, 1.981, 8.224], [0.315, 0.647, 6.204], [0.959, 8.471, 10.435], [5.934, 2.507, 5.798], [5.158, 8.145, 8.563], [5.876, 0.721, 11.976], [8.029, 3.482, 11.999], [3.21, 1.086, 9.259], [4.75, 1.832, 12.291], [5.305, 6.587, 8.181], [0.835, 1.078, 12.13], [7.894, 6.068, 7.7], [4.79, 7.123, 14.987], [7.062, 10.428, 5.752], [6.5, 3.121, 9.793], [6.581, 5.103, 5.64], [7.075, 1.338, 7.95], [5.059, 8.904, 5.515], [7.426, 7.683, 5.68], [5.065, 8.331, 10.141], [3.073, 8.327, 11.91], [6.177, 0.622, 10.388], [7.299, 4.206, 10.725], [0.003, 4.905, 6.228], [1.467, 10.311, 6.977], [2.9, 5.617, 6.022], [6.392, 8.9, 7.82], [5.436, 4.038, 6.106], [3.877, 4.153, 12.068], [4.815, 8.208, 16.245], [8.637, 1.537, 10.499], [0.161, 3.307, 6.074], [8.515, 2.015, 5.902], [6.032, 5.064, 11.325], [1.09, 10.021, 12.528], [0.667, 1.192, 10.496], [3.08, 2.405, 10.215], [8.496, 1.927, 12.066], [6.095, 1.672, 9.166], [7.073, 1.446, 6.332], [10.377, 5.223, 7.826], [4.625, 1.343, 8.53], [3.629, 8.592, 6.186], [8.48, 5.026, 9.925], [6.535, 8.962, 6.181], [9.963, 1.967, 6.604], [4.356, 5.309, 8.445], [2.084, 2.041, 12.574], [9.2, 5.596, 5.506], [3.408, 2.606, 11.805], [3.347, 10.334, 10.295], [4.169, 9.211, 11.159], [9.608, 9.988, 9.244], [1.372, 5.433, 5.554], [4.016, 4.548, 5.435], [2.956, 5.472, 7.647], [5.168, 4.098, 7.721], [2.117, 0.875, 8.051], [9.934, 1.652, 12.765], [3.246, 7.139, 5.614], [9.157, 5.873, 8.679], [7.281, 1.048, 12.723], [4.256, 7.474, 23.565], [6.011, 4.096, 17.988], [0.759, 10.288, 23.52], [5.998, 0.093, 19.419], [9.067, 8.615, 14.078], [0.758, 3.669, 22.03], [4.259, 8.92, 22.043], [7.476, 6.469, 19.114], [6.011, 5.084, 21.549], [0.77, 4.306, 17.091], [2.66, 8.146, 18.715], [1.5, 6.293, 16.896], [4.258, 3.668, 22.033], [9.069, 1.399, 17.688], [4.414, 3.799, 19.913], [6.01, 10.334, 21.559], [0.758, 5.034, 23.505], [7.756, 10.288, 23.52], [7.76, 5.035, 23.506], [2.509, 5.082, 21.55], [7.783, 3.94, 19.9], [1.764, 10.0, 17.356], [2.296, 10.3, 19.346], [7.756, 2.23, 23.561], [7.85, 9.194, 19.815], [7.756, 7.475, 23.564], [4.552, 6.763, 19.168], [6.007, 6.33, 23.135], [8.08, 8.078, 18.0], [4.256, 2.228, 23.564], [0.758, 8.922, 22.046], [0.26, 0.764, 16.773], [7.678, 2.716, 18.215], [2.509, 2.554, 21.748], [9.508, 7.807, 21.754], [7.758, 8.921, 22.044], [9.507, 10.334, 21.564], [5.852, 5.359, 19.519], [6.007, 7.807, 21.753], [2.508, 10.335, 21.561], [9.507, 6.329, 23.136], [9.506, 1.087, 23.145], [2.508, 6.33, 23.135], [9.867, 7.029, 18.543], [9.328, 5.293, 19.404], [0.758, 2.23, 23.56], [9.471, 0.142, 19.483], [6.008, 1.083, 23.142], [0.637, 9.17, 19.924], [0.905, 8.047, 17.669], [0.782, 2.521, 16.285], [4.005, 1.03, 19.213], [0.543, 4.381, 19.154], [2.447, 4.564, 15.15], [7.69, 1.264, 19.766], [9.507, 2.555, 21.75], [4.262, 10.286, 23.517], [5.351, 5.678, 15.544], [4.259, 5.034, 23.506], [2.862, 3.717, 17.305], [10.337, 5.036, 15.31], [0.764, 1.103, 19.114], [1.426, 6.414, 14.739], [9.509, 5.082, 21.548], [6.006, 2.555, 21.749], [7.757, 3.669, 22.031], [2.509, 7.808, 21.753], [6.079, 9.139, 18.019], [4.427, 2.792, 18.233], [2.508, 1.085, 23.143], [9.636, 9.416, 17.762], [0.758, 7.474, 23.564], [8.114, 5.905, 14.011], [3.274, 7.071, 14.536], [7.673, 7.581, 14.593], [3.883, 7.917, 19.233], [0.387, 8.1, 15.568], [7.158, 8.851, 16.088], [6.973, 3.878, 15.597], [3.284, 3.969, 15.979], [6.041, 1.53, 17.874], [9.031, 4.289, 17.523], [4.686, 4.801, 11.152], [4.598, 3.46, 15.819], [0.957, 7.323, 12.973], [10.293, 10.362, 15.102], [10.094, 9.054, 14.874], [8.495, 5.078, 15.549], [4.338, 9.063, 19.934], [5.943, 7.637, 13.97], [8.15, 6.7, 16.346], [5.692, 4.349, 15.633], [5.935, 8.804, 16.688]]}, "structure_after_r2SCAN": {"cell_angstrom": [10.5, 10.5, 29.0], "elements": "O Si Si O Si Si O O O O O O O O Si Si O Si O O Si O Si O O O O O O O O O Si Si Si Si O Si O O O O O O O O O Si Si Si O O Si O Si Si Si O O Si O Si O O O O O O O O Si O O O O Hf O Hf Hf O O Hf O O Hf O O O O O O O O O Hf O O O O Hf Hf O Hf Hf Hf O O Hf O Hf O O Hf Hf Hf O Hf O Hf Hf O Hf O O O O O O O O O O O O Hf O O Hf O O Hf Hf O O O O Ti B O O O B O O B O O O B Ti O O O B B", "tags": "001111010100100111101010100001111000001110011111100001000101111000001001212112212111211222221112121212211222212222211212111111122121111222211212111111111111111111111", "positions_angstrom": [[3.792, 8.636, 7.822], [7.759, 6.128, 6.089], [9.802, 1.068, 9.552], [5.113, 9.848, 12.271], [0.023, 8.697, 9.11], [1.427, 8.643, 11.998], [2.529, 9.743, 5.893], [4.027, 5.163, 9.99], [0.84, 8.974, 7.696], [9.651, 7.348, 9.099], [9.82, 1.981, 8.224], [0.315, 0.647, 6.204], [0.881, 8.558, 10.471], [5.934, 2.507, 5.798], [5.158, 8.145, 8.563], [5.834, 0.753, 11.964], [7.986, 3.514, 11.989], [3.204, 1.11, 9.249], [4.708, 1.865, 12.266], [5.305, 6.587, 8.181], [0.81, 1.194, 12.11], [7.894, 6.068, 7.7], [4.801, 7.888, 15.249], [7.062, 10.428, 5.752], [6.482, 3.142, 9.783], [6.581, 5.103, 5.64], [7.075, 1.338, 7.95], [5.059, 8.904, 5.515], [7.426, 7.683, 5.68], [5.057, 8.35, 10.14], [3.024, 8.353, 11.87], [6.166, 0.647, 10.388], [7.279, 4.236, 10.705], [0.003, 4.905, 6.228], [1.467, 10.311, 6.977], [2.9, 5.617, 6.022], [6.392, 8.9, 7.82], [5.436, 4.038, 6.106], [3.877, 4.199, 12.064], [4.812, 9.016, 16.468], [8.602, 1.546, 10.497], [0.161, 3.307, 6.074], [8.515, 2.015, 5.902], [6.022, 5.11, 11.29], [1.119, 10.164, 12.555], [0.636, 1.23, 10.482], [3.067, 2.436, 10.194], [8.451, 1.962, 12.054], [6.091, 1.686, 9.159], [7.073, 1.446, 6.332], [10.377, 5.223, 7.826], [4.625, 1.343, 8.53], [3.629, 8.592, 6.186], [8.483, 5.032, 9.925], [6.535, 8.962, 6.181], [9.963, 1.967, 6.604], [4.356, 5.309, 8.445], [2.043, 2.171, 12.552], [9.2, 5.596, 5.506], [3.387, 2.671, 11.779], [3.316, 10.356, 10.277], [4.135, 9.235, 11.132], [9.571, 10.007, 9.214], [1.372, 5.433, 5.554], [4.016, 4.548, 5.435], [2.956, 5.472, 7.647], [5.168, 4.098, 7.721], [2.117, 0.875, 8.051], [9.899, 1.733, 12.743], [3.246, 7.139, 5.614], [9.157, 5.873, 8.679], [7.238, 1.084, 12.722], [4.17, 8.373, 23.784], [5.945, 4.944, 18.216], [0.673, 11.187, 23.739], [5.928, 0.961, 19.626], [9.124, 9.375, 14.296], [0.672, 4.567, 22.249], [4.173, 9.819, 22.262], [7.433, 7.331, 19.326], [5.925, 5.982, 21.768], [0.742, 5.101, 17.446], [2.574, 8.944, 18.979], [1.513, 7.03, 17.155], [4.172, 4.566, 22.252], [9.004, 2.227, 17.88], [4.339, 4.684, 20.133], [5.924, 11.232, 21.778], [0.672, 5.933, 23.724], [7.67, 11.186, 23.739], [7.674, 5.934, 23.724], [2.423, 5.981, 21.768], [7.691, 4.816, 20.123], [1.729, 10.798, 17.575], [2.228, 11.124, 19.553], [7.67, 3.129, 23.78], [7.797, 10.056, 20.025], [7.67, 8.374, 23.783], [4.538, 7.638, 19.363], [5.921, 7.229, 23.354], [8.061, 8.929, 18.228], [4.17, 3.127, 23.782], [0.672, 9.82, 22.265], [0.219, 1.562, 16.986], [7.62, 3.556, 18.422], [2.423, 3.452, 21.967], [9.422, 8.706, 21.973], [7.672, 9.82, 22.263], [9.421, 11.233, 21.783], [5.808, 6.21, 19.734], [5.921, 8.706, 21.971], [2.422, 11.233, 21.78], [9.421, 7.227, 23.354], [9.42, 1.985, 23.363], [2.422, 7.228, 23.354], [9.851, 7.855, 18.751], [9.259, 6.152, 19.648], [0.672, 3.129, 23.779], [9.413, 0.998, 19.692], [5.922, 1.981, 23.361], [0.557, 10.057, 20.168], [0.897, 8.822, 17.828], [0.812, 3.329, 16.613], [3.928, 1.885, 19.443], [0.473, 5.187, 19.506], [2.526, 5.296, 15.254], [7.63, 2.132, 19.976], [9.421, 3.454, 21.969], [4.176, 11.185, 23.736], [5.336, 6.457, 15.862], [4.173, 5.932, 23.725], [2.85, 4.59, 17.5], [10.358, 5.756, 15.628], [0.705, 1.936, 19.289], [1.476, 7.065, 14.95], [9.423, 5.981, 21.767], [5.92, 3.453, 21.968], [7.671, 4.568, 22.25], [2.423, 8.707, 21.972], [6.054, 10.042, 18.208], [4.363, 3.645, 18.474], [2.422, 1.984, 23.362], [9.615, 10.245, 17.963], [0.672, 8.373, 23.783], [8.161, 6.643, 14.254], [3.286, 7.856, 14.771], [7.732, 8.336, 14.835], [3.825, 8.759, 19.451], [0.478, 8.843, 15.725], [7.164, 9.623, 16.321], [6.99, 4.666, 15.93], [3.301, 4.75, 16.168], [5.97, 2.385, 18.106], [9.013, 5.116, 17.812], [4.676, 4.84, 11.14], [4.613, 4.226, 16.066], [0.904, 7.587, 13.105], [10.396, 11.116, 15.298], [10.181, 9.809, 15.056], [8.524, 5.853, 15.805], [4.261, 9.921, 20.137], [5.992, 8.351, 14.258], [8.2, 7.502, 16.567], [5.699, 5.131, 15.947], [5.929, 9.625, 16.901]]}, "run_times": ["melt and quench of 2 cells with the learned potential PET-MAD, 64 runs (165 atoms): 2,406 to 5,073 s each on 4 vCPUs (AMD EPYC, Intel Xeon).", "r²SCAN relaxation, 128 runs (165 atoms): 118 to 1,093 s each on 16 vCPUs (AMD EPYC, Intel Xeon).", "HSE06 single point, 4 runs (165 atoms): 463 to 652 s each on 16 vCPUs (AMD EPYC, Intel Xeon)."]}